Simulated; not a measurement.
{"formula": "NbMoTe4", "space_group": "Pm", "property": "relaxed structure and formation energy", "method": {"name": "r²SCAN+rVV10", "program": "dft", "known_error": "On layered crystals in our tests, it missed measured formation enthalpies by 0.08 eV per atom and volumes by 1.9% on average. Its competing phases and elements may have used any of our builds. Put on one zero, their energies agreed within 0.13 meV per atom in nine of ten, but about one magnetic run in fifty ended in another state."}, "notes": ["A learned potential took the relaxation's first steps, and DFT finished it. No distortion of lower symmetry was looked for, except any that an order of spins or orbitals brings, so the crystal may be unstable against one.", "The values with spin–orbit coupling rest on a further run, with no atom moved and the spins started along c. All the others leave it out.", "The hull is built from a list of measured and predicted phases of these elements, in the same method. Most of those were relaxed by a learned potential and then loosely by DFT, which in a few left the potential's cell as it was.", "In our tests the cohesive energies of 22 transition metals missed by 0.4 eV per atom on average, and a compound carries its elements' errors in proportion.", "A label such as Te1 counts that element's sites, in the structure's order.", "The formation energy is relative to bcc Nb, bcc Mo and trigonal Te.", "Our list of phases has no other structure of this formula, so none was compared."], "caution": "Some of these results are doubtful; see the notes after them.", "values": {"formation_energy_eV_per_atom": -0.417, "energy_above_hull_meV_per_atom": 10, "cohesive_energy_eV_per_atom": 4.21, "band_gap_eV": 0.0, "states_at_fermi_level_per_eV_per_atom": 0.16, "unenhanced_sommerfeld_coefficient_mJ_per_K2_per_mol_of_atoms": 0.38, "density_g_per_cm3": 7.39, "volume_Å3_per_atom": 26.2, "magnetic_order": "antiferromagnetic", "kind_of_order_is_decided_in_this_method": true, "net_moment_μB_per_formula_unit": 0.0, "formation_energy_with_spin_orbit_eV_per_atom": -0.411, "band_gap_with_spin_orbit_eV": 0.0, "states_at_fermi_level_with_spin_orbit_per_eV_per_atom": 0.22, "dimensions_of_bonding": 2, "is_polar": true, "nearest_neighbours_Å": {"Mo–Te": 2.72, "Nb–Te": 2.77}, "neighbours": {"Nb": "6 Te (2 at 2.77, 2 at 2.78 and 2 at 2.80 Å) [NbTe₆ trigonal prism]", "Mo": "6 Te (1 at 2.72, 1 at 2.73 and 4 at 2.75 Å) [MoTe₆ trigonal prism]", "Te1": "2 Mo at 2.75 Å and 1 Nb at 2.80 Å", "Te2": "2 Mo at 2.75 Å and 1 Nb at 2.80 Å", "Te3": "1 Mo at 2.73 Å and 2 Nb at 2.78 Å", "Te4": "1 Mo at 2.72 Å and 2 Nb at 2.77 Å"}, "shortest_distances_of_other_pairs_Å": {"Nb–Mo": 3.5, "Nb–Nb": 3.64, "Mo–Mo": 3.64}, "lowest_mixture_of_other_formulas": [{"formula": "MoTe2", "space_group": "P6_3/mmc", "share_of_atoms": 0.5, "formation_energy_eV_per_atom": -0.306, "structure_is_from": "the Materials Project"}, {"formula": "NbTe2", "space_group": "C2/m", "share_of_atoms": 0.5, "formation_energy_eV_per_atom": -0.547, "structure_is_from": "the Materials Project"}], "energy_above_that_mixture_meV_per_atom": 10}, "structure": {"cell": {"a": 6.291, "b": 3.639, "c": 7.187, "beta": 107.16}, "sites": [["Nb", "1a", 0, 0, 0], ["Mo", "1b", 0.4748, 0.5, -0.001], ["Te", "1a", 0.5656, 0, 0.7465], ["Te", "1a", 0.7352, 0, 0.2517], ["Te", "1b", 0.0655, 0.5, 0.7292], ["Te", "1b", 0.2481, 0.5, 0.2685]], "relaxed_in": "r²SCAN+rVV10", "before_relaxation": {"source": "a guess, made by putting other elements into another crystal's structure, and relaxing or resizing it with learned potentials", "space_group": "Pm", "cell": {"a": 6.34, "b": 3.604, "c": 7.544, "beta": 106.34}, "sites": [["Nb", "1a", 0, 0, 0], ["Mo", "1b", 0.4981, 0.5, 0], ["Te", "1a", 0.5794, 0, 0.7529], ["Te", "1a", 0.7442, 0, 0.247], ["Te", "1b", 0.0874, 0.5, 0.7465], ["Te", "1b", 0.256, 0.5, 0.2523]]}}, "notes_on_the_results": {"notes": ["The states at the Fermi level are averaged over about 0.1 eV. Its bands overlap so little that this average may be what gives it most of them, so they and the Sommerfeld coefficient are only rough.", "Through its 6 Te, Nb shares edges with 2 Nb and 4 Mo. Through its 6 Te, Mo shares edges with 4 Nb and 2 Mo.", "The strongest bonds, judged by their lengths, form layers, and the shortest contact between those is Te–Te at 3.81 Å.", "DFT often gives a metal weak moments that the real one lacks, so this one's may not be real.", "It has no gap, as the valence and conduction bands overlap, by at least 0.03 eV.", "With spin–orbit coupling it has no gap, as the valence and conduction bands overlap by at least 0.03 eV. Without it there is none, as they overlap by at least 0.03 eV. The two overlaps come from different k-points, so a change in them needn't all be the coupling's.", "Its bands, in r²SCAN+rVV10, touch or overlap only slightly, and that functional can close a real gap."]}, "run_times": {"relaxation_and_ground_state": ["The learned potential PET-MAD, first guess at the structure, which DFT may not use (6 atoms): 10 s on 4 vCPUs (AMD EPYC).", "r²SCAN+rVV10 single point, 2 runs (6 atoms): 13 s (210 k-points, light settings) and 18 s (60 k-points, spin-polarised) on 4 vCPUs (AMD EPYC).", "r²SCAN+rVV10 single point, 14 runs (spin-polarised, light settings): from 9 s (6 atoms, 210 k-points) to 42 s (24 atoms, 60 k-points) on 16 vCPUs (AMD EPYC), summing to 4.2 min.", "r²SCAN+rVV10 relaxation, 8 runs (spin-polarised): from 44 s (6 atoms, 240 k-points, 11 steps) to 2.8 min (24 atoms, 192 k-points, 5 steps) on 16 vCPUs (AMD EPYC), summing to 11 min.", "r²SCAN+rVV10 single point with band energies, 3 runs (12 atoms, 384 k-points, spin-polarised): from 55 s (bands at 45 k-points) to 79 s (bands at 213 k-points) on 16 vCPUs (AMD EPYC), summing to 3.1 min.", "r²SCAN+rVV10 single point with density of states (12 atoms, 60 k-points, 480-point k-mesh for the density of states, spin-polarised): 63 s on 16 vCPUs (AMD EPYC).", "r²SCAN+rVV10+SOC single point with density of states (12 atoms, 60 k-points, 480-point k-mesh for the density of states): 6.6 min on 16 vCPUs (AMD EPYC).", "r²SCAN+rVV10+SOC single point with band energies (12 atoms, 60 k-points, bands at 14 k-points): 35 s on 16 vCPUs (AMD EPYC).", "Together these used 7.1 vCPU-hours."]}}